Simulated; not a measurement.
{"formula": "TiPdPt4", "space_group": "Cmmm", "property": "orbital make-up of the electronic states", "method": {"name": "r²SCAN, with Löwdin's projections of the states", "program": "our DFT code", "known_error": "In our tests on 61 crystals, our DFT code and VASP agreed within 0.05 eV on a centre and 1 point on a share nine times in ten, but another choice of orbitals often changes a share by 10 to 60% of itself, and typically moves a centre by 0.1 eV, or by 0.3 for an early metal's d and 0.7 for a metal's p."}, "notes": ["Our DFT code projects the states on free atoms' orbitals, made orthogonal by Löwdin's method, and our own script averages over energy, so counts and shares are approximate.", "A shell's centre is the mean energy of the middle 80% of its filled states, over all its element's atoms, and its marks are the means around their 10% and 90% points. Its count includes its share of the bonds, so a formally empty shell has one too.", "Energies are from the Fermi level, and states are counted down to −12 eV, or −17 for Ti 3d. A shell may have gaps between its marks, so its centre is a mean and needn't be a level. Weight in a distant band can pull a mark far out, and the centre too.", "Densities of states are of both spins, and are converged to about 5%, except beside narrow peaks and in dips. Those at the Fermi level are averaged over about 0.1 eV, so beside a steep edge they take in its tail.", "The rest of the states lies in shells that aren't named, such as most elements' outer s, or in no orbital, as between the atoms. Most metals' empty p shells aren't projected on, so their neighbours' counts and shares take in part of that weight.", "These states are calculated without spin–orbit coupling, which would split Pt 5d."], "values": {"filled_shells": {"Ti 3d": {"electrons_per_atom": 2.7, "centre_eV": -3.03, "lower_mark_eV": -5.7, "upper_mark_eV": -0.8}, "Pd 4d": {"electrons_per_atom": 9.2, "centre_eV": -3.55, "lower_mark_eV": -5.7, "upper_mark_eV": -1.1}, "Pt 5d": {"electrons_per_atom": 9.0, "centre_eV": -3.49, "lower_mark_eV": -5.9, "upper_mark_eV": -1.0}}, "states_at_the_fermi_level_per_eV_per_atom": 0.69, "mean_states_per_eV_per_atom_in_ranges_from_the_fermi_level": {"−1.5 to 0 eV": 0.92, "−0.3 to 0 eV": 0.8, "0 to 0.3 eV": 0.62, "0 to 1.5 eV": 0.77}, "shares_at_the_fermi_level_percent": {"Pt 5d": 60, "Pd 4d": 15, "Ti 3d": 11, "the rest": 13}, "states_at_the_fermi_level_per_eV_per_atom_of_its_element": {"Ti 3d": 0.47, "Pd 4d": 0.63, "Pt 5d": 0.62}}, "structure": {"cell": {"a": 3.875, "b": 11.804, "c": 3.953}, "sites": [["Ti", "2a", 0, 0, 0], ["Pd", "2c", 0.5, 0, 0.5], ["Pt", "4i", 0, 0.3415, 0], ["Pt", "4j", 0, 0.1645, 0.5]], "relaxed_in": "r²SCAN", "starting_structure": "a calculated one from the Alexandria database"}, "ground_state": {"method": "r²SCAN", "program": "our DFT code", "energy_above_hull_meV_per_atom": 26, "magnetic_order": "none"}, "notes_on_the_results": {"notes": ["Within 1.5 eV of the Fermi level the density of states, per eV and atom and averaged over about 0.1 eV, is highest (1.60) at the upper end of that range. Within 1.5 eV of the Fermi level it is lowest (0.35) at +0.75 eV."]}, "run_times": {"this_property": ["Our DFT code, r²SCAN single point with density of states (6 atoms, 900 k-points, 5,508-point k-mesh for the density of states): 20 s on 16 vCPUs (AMD EPYC)."]}}